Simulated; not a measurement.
{"material": "amorphous SiO₂/largely crystalline HfO₂ with an oxide layer of 75% Be and 25% Ca", "family": "dipole layers between amorphous silica and largely crystalline hafnia", "design": {"dopant": "Be", "codopant": "Ca", "share": 25}, "added_cations_1e14_per_cm2": {"Be": 5.44, "Ca": 1.81}, "method": "Learned potentials made this structure. NEP89 quenched the two films, and PET-MAD relaxed them, and then, with every mass set to 25 u, melted the middle of the stack at 5000 K, held it at 3200 K for 4.5 ps, cooled it to 1400 K in 9 ps and then to 100 K, and relaxed it. r²SCAN at 500 eV (PAW, Γ point, dipole correction) then relaxed it for up to 12 steps, towards 0.12 eV/Å. Atoms tagged 0 stayed where the potentials put them, and those tagged 2 moved as one body. The undoped stacks' and crystalline oxides' values were calculated beforehand in the DFT code, with the same PAW files. A threshold shift is the vacuum step of a blank, which is the same stack with a layer of HfO₂, less this stack's.", "check_against_measurements": "This method missed its check: for six elements, differences between mean shifts were 0.32 V off, where 0.25 was allowed and predicting no change gives 0.44. That supports a large change's direction, and not its size. The other quantities are unchecked. No measured shift was compared for Be. No measured shift was compared for Ca.", "limits": "There is no silicon channel, gate metal or fixed charge, and the layer was put at the interface by hand. The potentials have no explicit long-range electrostatics. PET-MAD's energies favour large dipoles more than r²SCAN's do, so it probably exaggerates differences between layers. The slab's free faces can set its gap. The melt's height is fixed by an assumed volume for each oxide, which the added thickness mostly repeats.", "note": "This is one small glass. Its step scatters from glass to glass by 0.6 to 1.2 V, depending on the layer, so only the mean of many is a prediction. A state's shares are as the DFT code divides it among the atoms, and another division would give other shares.", "zero_of_the_shifts": "The blank only adds HfO₂ to HfO₂, which should shift nothing, yet its vacuum step lies 0.26 ± 0.05 V from that of the stack with no layer, for an unknown cause. So the zero of these shifts is unsure by about that much, and those from the blank were mostly more negative than the measured ones. This layer's mean shift is negative from the blank and positive from the stack with no layer, so the calculation doesn't show which way it moves a threshold.", "threshold_shift_of_all_cells_V": {"mean": -0.222, "standard_error": 0.069, "cells": 128, "mean_from_the_stack_with_no_layer": 0.042}, "r2SCAN": {"vacuum_step_hafnia_less_silica_eV": -1.123, "slab_gap_eV": 4.341, "highest_filled_state_shares": {"O": 0.95, "Si": 0.04, "Hf": 0.0, "Ca": 0.0, "Be": 0.0}, "lowest_empty_state_shares": {"O": 0.39, "Si": 0.0, "Hf": 0.61, "Ca": 0.0, "Be": 0.0}, "threshold_shift_V": -0.461, "largest_force_left_eV_per_angstrom": 0.117, "dopants": {"Be": {"effective_coordination_number": 3.2, "oxygen_bond_angstrom": 1.595, "share_of_its_oxygens_on_Si": 0.61, "share_of_its_oxygens_on_Hf": 0.5}, "Ca": {"effective_coordination_number": 5.66, "oxygen_bond_angstrom": 2.386, "share_of_its_oxygens_on_Si": 0.62, "share_of_its_oxygens_on_Hf": 0.62}}, "Si_O_Si_bridges": 41, "oxygens_on_one_Si": 15, "O_O_bonds": 0}, "structure_from_the_learned_potentials": {"cell_angstrom": [10.5, 10.5, 28.0], "elements": "O O Si O O O O Si O O O Si O O O Si O Si Si O O O O O O O Si O Si Si O O O Si O O Si O Si O Si O O O O Si O O Si O Si O O O O Si O O Si O O Si Si O O Si Si O Si Si O O O Hf O Hf O Hf Hf Hf Hf Hf O O O O O Hf O O O O O O O Hf O Hf O Hf O Hf O O Hf O Hf O Hf O O O Hf O O O O Hf O O O O O Hf O Hf Hf O O O Hf O Hf O O O O Hf O Hf O O O O O Ca Be Ca O O Be Be O Be O O O Be O Be", "tags": "0111011001111001111101001101100101010000011001100000110001111011000011011112221212222212111212112221222111221211112221221212112112111111222221211111111111111111", "positions_angstrom": [[8.967, 6.445, 8.478], [7.256, 1.304, 13.306], [9.639, 5.977, 13.493], [5.009, 6.661, 10.131], [9.405, 0.626, 8.364], [5.986, 3.706, 13.181], [9.417, 4.729, 10.609], [9.169, 3.607, 6.609], [5.308, 5.463, 5.65], [5.003, 1.899, 14.919], [7.325, 9.238, 12.496], [7.506, 7.701, 12.083], [4.611, 9.449, 14.258], [7.286, 8.563, 8.241], [1.901, 3.538, 7.891], [1.058, 1.103, 14.743], [8.798, 0.23, 11.216], [2.026, 4.35, 9.287], [9.65, 10.4, 9.827], [2.641, 9.4, 9.843], [4.008, 9.13, 7.73], [3.603, 4.696, 9.402], [6.119, 5.39, 8.082], [0.86, 5.498, 9.151], [2.732, 10.131, 12.294], [6.839, 1.443, 10.623], [3.455, 10.267, 8.726], [9.944, 2.478, 11.913], [1.725, 9.547, 11.167], [6.698, 5.622, 6.531], [3.082, 10.198, 5.568], [0.572, 0.206, 10.706], [2.336, 0.606, 7.902], [7.077, 0.304, 11.89], [7.866, 4.524, 6.184], [0.334, 6.794, 14.204], [9.377, 0.523, 6.737], [7.292, 7.122, 6.175], [1.704, 3.716, 6.288], [3.676, 7.601, 5.435], [1.979, 0.696, 6.307], [0.986, 8.314, 11.885], [5.375, 0.094, 11.799], [3.804, 6.419, 7.615], [4.608, 0.813, 9.248], [4.782, 6.553, 11.747], [4.107, 5.188, 12.225], [8.884, 2.026, 6.284], [8.414, 7.812, 9.152], [9.402, 3.874, 8.194], [4.685, 5.792, 8.806], [0.396, 0.261, 6.159], [1.453, 3.638, 10.659], [6.149, 4.839, 16.855], [2.661, 4.949, 5.725], [9.754, 5.168, 9.099], [0.123, 4.007, 5.926], [0.13, 4.769, 12.826], [6.282, 2.376, 14.079], [3.92, 7.815, 12.232], [7.607, 7.507, 10.49], [7.172, 8.71, 6.607], [0.033, 3.868, 11.441], [4.469, 2.62, 11.252], [8.358, 9.813, 6.238], [4.127, 9.036, 6.114], [3.829, 6.07, 6.032], [2.122, 2.226, 5.731], [3.487, 9.02, 13.214], [5.202, 1.322, 10.699], [5.762, 9.239, 5.941], [9.643, 8.823, 9.457], [9.143, 1.697, 16.651], [7.52, 3.137, 17.362], [2.597, 0.889, 14.501], [3.955, 9.396, 21.03], [0.453, 5.515, 22.51], [2.202, 1.56, 22.134], [4.107, 0.256, 15.638], [7.45, 4.152, 21.04], [5.618, 6.051, 18.487], [2.203, 6.812, 22.138], [9.193, 5.563, 20.559], [7.455, 7.96, 22.565], [9.191, 0.312, 20.547], [0.453, 7.958, 22.561], [4.099, 4.522, 18.607], [0.452, 4.149, 21.036], [7.423, 9.62, 18.874], [2.309, 8.339, 14.223], [7.68, 1.631, 18.734], [5.706, 8.282, 20.75], [7.672, 6.926, 18.079], [2.202, 5.562, 20.555], [0.351, 6.839, 18.296], [7.13, 8.417, 16.76], [7.45, 2.707, 22.563], [7.452, 9.398, 21.031], [9.199, 3.036, 20.747], [9.271, 5.744, 18.496], [9.202, 8.282, 20.747], [0.452, 9.397, 21.032], [7.447, 0.265, 22.505], [3.176, 1.522, 17.196], [6.402, 5.263, 14.809], [0.414, 9.598, 18.896], [9.198, 1.562, 22.133], [5.701, 3.036, 20.749], [2.073, 0.116, 18.282], [5.704, 5.564, 20.557], [4.018, 9.822, 18.916], [4.367, 4.69, 15.173], [0.408, 3.072, 17.207], [5.884, 10.188, 16.681], [3.954, 0.262, 22.504], [2.204, 3.033, 20.744], [0.453, 2.706, 22.556], [9.235, 0.284, 18.436], [5.7, 0.313, 20.545], [3.953, 7.957, 22.561], [7.469, 4.426, 18.966], [2.203, 8.283, 20.746], [10.439, 0.703, 13.616], [5.704, 6.811, 22.143], [5.373, 7.814, 17.495], [4.143, 3.505, 16.812], [5.701, 1.558, 22.134], [0.479, 4.335, 18.9], [3.658, 7.047, 18.807], [0.445, 0.265, 22.503], [5.91, 0.527, 18.504], [7.202, 3.127, 15.238], [2.1, 5.883, 18.235], [9.267, 4.308, 16.992], [2.953, 9.232, 16.813], [0.548, 1.561, 18.477], [7.45, 5.516, 22.521], [9.202, 6.813, 22.143], [3.95, 2.705, 22.563], [3.953, 4.149, 21.038], [2.2, 0.31, 20.551], [2.354, 6.704, 16.386], [3.953, 5.515, 22.512], [0.641, 0.204, 16.057], [6.256, 6.692, 12.535], [2.219, 5.264, 14.659], [3.993, 8.4, 17.996], [9.219, 2.894, 14.065], [5.621, 2.33, 17.599], [8.802, 9.666, 16.677], [10.111, 0.939, 12.055], [1.048, 7.89, 13.361], [0.748, 2.698, 15.136], [9.594, 0.272, 15.992], [8.887, 7.076, 12.607], [6.86, 7.131, 15.283], [8.497, 5.121, 14.248], [2.423, 8.095, 15.83], [2.14, 4.155, 16.874], [4.776, 3.792, 12.139]]}, "structure_after_r2SCAN": {"cell_angstrom": [10.5, 10.5, 28.0], "elements": "O O Si O O O O Si O O O Si O O O Si O Si Si O O O O O O O Si O Si Si O O O Si O O Si O Si O Si O O O O Si O O Si O Si O O O O Si O O Si O O Si Si O O Si Si O Si Si O O O Hf O Hf O Hf Hf Hf Hf Hf O O O O O Hf O O O O O O O Hf O Hf O Hf O Hf O O Hf O Hf O Hf O O O Hf O O O O Hf O O O O O Hf O Hf Hf O O O Hf O Hf O O O O Hf O Hf O O O O O Ca Be Ca O O Be Be O Be O O O Be O Be", "tags": "0111011001111001111101001101100101010000011001100000110001111011000011011112221212222212111212112221222111221211112221221212112112111111222221211111111111111111", "positions_angstrom": [[8.967, 6.445, 8.478], [7.443, 1.329, 13.168], [9.896, 6.101, 13.369], [5.067, 6.655, 10.114], [9.405, 0.626, 8.364], [6.307, 3.814, 12.985], [9.445, 4.656, 10.602], [9.169, 3.607, 6.609], [5.308, 5.463, 5.65], [5.316, 2.102, 14.787], [7.405, 9.257, 12.349], [7.62, 7.71, 12.043], [4.894, 9.451, 14.08], [7.286, 8.563, 8.241], [1.901, 3.538, 7.891], [1.559, 1.222, 14.647], [8.931, 0.318, 11.253], [2.036, 4.358, 9.266], [9.709, 10.432, 9.833], [2.641, 9.328, 9.768], [4.008, 9.13, 7.73], [3.602, 4.718, 9.409], [6.119, 5.39, 8.082], [0.86, 5.498, 9.151], [2.878, 10.196, 12.124], [6.946, 1.327, 10.433], [3.455, 10.267, 8.726], [10.133, 2.512, 12.059], [1.792, 9.571, 11.106], [6.698, 5.622, 6.531], [3.082, 10.198, 5.568], [0.657, 0.234, 10.658], [2.336, 0.606, 7.902], [7.185, 0.339, 11.81], [7.866, 4.524, 6.184], [0.547, 6.899, 14.152], [9.377, 0.523, 6.737], [7.292, 7.122, 6.175], [1.704, 3.716, 6.288], [3.676, 7.601, 5.435], [1.979, 0.696, 6.307], [1.064, 8.386, 11.887], [5.463, 0.209, 11.807], [3.804, 6.419, 7.615], [4.608, 0.813, 9.248], [4.886, 6.581, 11.726], [4.222, 5.215, 12.233], [8.884, 2.026, 6.284], [8.414, 7.812, 9.152], [9.402, 3.874, 8.194], [4.685, 5.792, 8.806], [0.396, 0.261, 6.159], [1.5, 3.576, 10.595], [6.631, 4.979, 16.617], [2.661, 4.949, 5.725], [9.754, 5.168, 9.099], [0.123, 4.007, 5.926], [0.382, 4.917, 12.677], [6.607, 2.509, 13.91], [4.041, 7.866, 12.151], [7.615, 7.426, 10.466], [7.172, 8.71, 6.607], [0.132, 3.879, 11.421], [4.702, 2.728, 11.14], [8.358, 9.813, 6.238], [4.127, 9.036, 6.114], [3.829, 6.07, 6.032], [2.122, 2.226, 5.731], [3.685, 9.149, 13.08], [5.31, 1.352, 10.625], [5.762, 9.239, 5.941], [9.617, 8.844, 9.506], [9.671, 1.858, 16.33], [8.023, 3.256, 17.125], [3.036, 0.886, 14.26], [4.517, 9.523, 20.74], [1.015, 5.642, 22.22], [2.764, 1.686, 21.844], [4.593, 0.326, 15.437], [8.012, 4.279, 20.75], [6.136, 6.197, 18.219], [2.765, 6.938, 21.848], [9.755, 5.689, 20.269], [8.017, 8.087, 22.275], [9.753, 0.438, 20.257], [1.015, 8.084, 22.271], [4.625, 4.642, 18.379], [1.014, 4.276, 20.746], [7.996, 9.734, 18.555], [2.514, 8.523, 14.123], [8.25, 1.729, 18.431], [6.268, 8.408, 20.46], [8.228, 7.043, 17.765], [2.764, 5.688, 20.265], [0.895, 6.958, 18.038], [7.676, 8.556, 16.484], [8.012, 2.834, 22.273], [8.014, 9.525, 20.741], [9.761, 3.162, 20.457], [9.814, 5.867, 18.199], [9.764, 8.408, 20.457], [1.014, 9.524, 20.742], [8.009, 0.392, 22.215], [3.653, 1.635, 16.945], [6.753, 5.444, 14.585], [0.942, 9.702, 18.608], [9.76, 1.688, 21.843], [6.263, 3.162, 20.459], [2.578, 0.244, 18.034], [6.266, 5.691, 20.267], [4.581, 9.952, 18.635], [4.789, 4.828, 14.987], [0.949, 3.17, 17.004], [6.41, 10.346, 16.366], [4.516, 0.389, 22.214], [2.766, 3.159, 20.454], [1.015, 2.832, 22.266], [9.808, 0.391, 18.071], [6.262, 0.439, 20.255], [4.515, 8.083, 22.271], [8.034, 4.556, 18.685], [2.765, 8.409, 20.456], [10.666, 0.716, 13.807], [6.266, 6.938, 21.853], [5.932, 7.991, 17.271], [4.639, 3.586, 16.578], [6.263, 1.685, 21.844], [1.012, 4.462, 18.628], [4.195, 7.168, 18.515], [1.007, 0.391, 22.213], [6.474, 0.628, 18.227], [7.567, 3.195, 15.047], [2.636, 5.987, 17.979], [9.812, 4.406, 16.692], [3.448, 9.324, 16.6], [1.046, 1.706, 18.313], [8.012, 5.642, 22.231], [9.764, 6.939, 21.853], [4.512, 2.831, 22.273], [4.515, 4.275, 20.748], [2.762, 0.436, 20.261], [2.848, 6.792, 16.122], [4.515, 5.641, 22.222], [1.191, 0.411, 16.037], [6.371, 6.696, 12.535], [2.657, 5.336, 14.416], [4.531, 8.535, 17.741], [9.665, 3.085, 14.209], [6.13, 2.451, 17.425], [9.318, 9.811, 16.282], [10.186, 0.974, 12.147], [1.242, 8.017, 13.359], [1.342, 2.838, 14.899], [10.111, 0.391, 15.522], [9.057, 7.166, 12.509], [7.313, 7.301, 15.008], [8.79, 5.199, 14.108], [2.84, 8.209, 15.657], [2.664, 4.251, 16.657], [5.012, 3.866, 12.061]]}, "run_times": ["melt and quench of 2 cells with the learned potential PET-MAD, 64 runs (160 atoms): 3,147 to 11,234 s each on 4 vCPUs (AMD EPYC, Intel Xeon).", "r²SCAN relaxation, 128 runs (160 atoms): 100 to 1,109 s each on 16 vCPUs (AMD EPYC, Intel Xeon).", "HSE06 single point, 4 runs (160 atoms): 388 to 697 s each on 16 vCPUs (AMD EPYC, Intel Xeon)."]}